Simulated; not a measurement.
{"formula": "Hg2SnGeAs4", "space_group": "I-4", "property": "electron–phonon coupling and superconductivity", "method": {"name": "An attempt at harmonic phonons and their coupling to the electrons by linear response in r²SCAN, without spin–orbit coupling", "program": "dft", "known_error": "In our tests on 39 superconductors it gave 0.3 to 5.5 times the measured transition temperature, and typically 1.3 times, on 20 its λ was typically 1.5 times the value inferred from experiment, and a few metals that hardly superconduct, or don't, got transitions of up to 12 K."}, "notes": ["The run wasn't on the structure given, but on the one to which it relaxes again in r²SCAN without dispersion forces."], "caution": "The crystal's structure or ground state is in some doubt; see the notes after the results.", "structure": {"cell": {"a": 6.03, "c": 11.676}, "sites": [["Hg", "2a", 0, 0, 0], ["Hg", "2c", 0, 0.5, 0.25], ["Sn", "2b", 0, 0, 0.5], ["Ge", "2d", 0, 0.5, 0.75], ["As", "8g", 0.235, 0.2639, 0.6306]], "relaxed_in": "r²SCAN+rVV10", "starting_structure": "a calculated one from the Open Quantum Materials Database"}, "values": {"electron_phonon_coupling_lambda": null, "superconducting_temperature_K": null}, "ground_state": {"method": "r²SCAN+rVV10", "program": "dft", "energy_above_hull_meV_per_atom": 38, "magnetic_order": "none"}, "notes_on_the_results": {"notes": ["No value is given. On its mesh of k-points, and without spin–orbit coupling, r²SCAN gives it a gap of about 0.2 eV, so the linear response wasn't started. The crystal may be a semiconductor, or a semimetal whose small pockets that mesh misses.", "The remaining notes are on the crystal's structure and ground state.", "The ground state's bands, in r²SCAN+rVV10, touch or overlap only slightly, and that functional can close a real gap."]}, "run_times": {"this_property": ["r²SCAN single point, 3 runs (8 atoms): from 9 s (4×4×4 k-mesh) to 22 s (200 k-points) on 4 vCPUs (Intel Xeon), summing to 51 s.", "r²SCAN relaxation (8 atoms, 5×5×5 k-mesh, 5 steps): 19 s on 4 vCPUs (Intel Xeon).", "Together these used 4.7 vCPU-minutes."]}}